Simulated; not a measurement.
{"property": "hyperfine couplings of a paramagnetic defect, as ESR and ENDOR would see them", "host": "bixbyite Y₂O₃", "formula": "Y2O3", "defect": "Ge on a site of Y next to an interstitial O", "symbol": "Ge_Y–O_i", "charge": 0, "spin_S": "1/2", "lies_on": "site 2 of Y's 2 kinds (6 O at a mean 2.28 Å in the crystal)", "method": "Every coupling is calculated by DFT, and not measured, in the plane-wave PAW program VASP 6.6.1 (a patched build), with the tensors as in Szász, Hornos, Marsman and Gali (Phys. Rev. B 88, 075202). Each is under its method's name: the screened hybrid HSE06; DD-PBE0, an unscreened hybrid with a share of 1/ε∞ = 0.267 of exact exchange (with ε∞ from r²SCAN in our DFT code); the meta-GGA r²SCAN; or the GGA PBEsol. With less exact exchange a trapped carrier tends to spread further. The cell has 160 sites, on r²SCAN's lattice from our DFT code, with the Γ point alone, a cutoff of 400 eV and the PAW files Ge_d_GW, O and Y_sv. The starting structure and the spin came from an earlier search over sites, shapes and spins, in r²SCAN and HSE06 in our DFT code. HSE06 relaxed it at that spin, aiming at forces under 0.05 eV/Å. Each method was then made self-consistent at that one structure and spin, from HSE06's orbitals. The contact term includes VASP's perturbative term for the core's polarisation at O, which VASP finds with a GGA's potential in every method. It leaves out the frozen core's polarisation at Ge and Y. The calculation is scalar-relativistic, with no spin–orbit coupling, and so has no g shift and no orbital term. It has no vibrations either. Nuclear spins, moments and abundances are from EasySpin's table, after Stone (IAEA INDC(NDS)-0658 and 0650).", "lab_check": "For nuclei other than transition-metal guests' own, the method passed its check against 73 measured couplings of 45 centres: HSE06's median error in a coupling's size was 7%, with 65 within 30%. DD-PBE0's was 7%, r²SCAN's 10% and PBEsol's 19%. HSE06's median error in 16 measured quadrupole couplings' sizes was 8%, and 58 of 71 centres had the point group of their source's model. Signs weren't checked, and many of the measured values were read from abstracts or from others' tables. Another 8 measured centres have no finished calculation.", "known_error": "In tests in HSE06 on a few centres, the largest coupling of the atom with the most spin changed by up to 7% in a cell twice as large (5 centres, in SiC, AlN, Si₃N₄ and HfO₂), by up to 3% with a higher cutoff and finer grids (9 centres), and by under 1% when relaxed further (10). In the first two of those tests, weaker couplings changed by up to 11% and 6%. All of those were at the Γ point. For five more centres in smaller cells of InGaZnO₄, In₂O₃ and ZnO, three of them at a mean-value point, the higher cutoff and finer grids changed none by over 4%. In narrower gaps the spin reaches further, and the errors are larger: for Se⁺ in Si, in PBEsol, 512 sites on a mesh changed the nearest Si's coupling by about 20%, and a weaker one by over a factor of two. Each PAW file was tested on a few small radicals or free ions, against all-electron X2C in PySCF in the same functional, with the coupling's operator by our own code. Each isotope below has VASP's error in a for the worst test with s-like spin, and for the worst with pure p or d spin, whose a comes from polarisation alone, where there was such a test. Those errors are percentages of the all-electron HSE06 value, and a positive one lies on the side away from zero. With p or d spin, much of r²SCAN's and PBEsol's difference from HSE06 in a is this error in the core's treatment, so b and the atoms' spins compare the functionals more fairly. The field gradients weren't tested in that way. Quadrupole couplings of B, Zn, Ga, Ge and In may be somewhat off. Searching 61 defects again, with three times the random moves, found a lower state at 7 of their 183 stable charges (4%).", "definitions": "Couplings are for H = S·A·I, with the state's whole spin S, and include the sign of the isotope's magnetic moment. The isotropic part a is the contact term. The axial part b is half of the dipolar principal value of largest size, so an axial tensor has a + 2b along its axis and a − b across it. At g = 2, 28.0 MHz splits a line by 1 mT. Vzz is the electric field gradient's principal value of largest size, and η is |Vxx − Vyy|/|Vzz|. In the methods other than HSE06, b and Vzz are from the principal values whose axes lie nearest to HSE06's. An atom's spin is the net spin, in electrons, of all the space that is nearer to it than to any other atom, so a vacancy's is shared among its neighbours. The parts by angular momentum are those within its PAW sphere, which misses much of a diffuse orbital and can take in some of a neighbour's. Places are in Å from the defect's middle. They and the axes are in the Cartesian frame of the primitive cell below. A small v is a vacancy.", "notes": ["In the search this charge was never the lowest, at any Fermi level in the gap, so it would be seen only out of equilibrium, as after light or irradiation."], "structure_in_HSE06": {"in_words": "One O lies between the sites, with 3 Y at 2.17 to 2.44 Å and 4 O at 2.19 to 2.79 Å. One Ge lies 0.41 Å from a 6-fold site of Y, with 4 O at 1.75 to 1.81 Å. Those two atoms are 3.83 Å apart. Of the host's other atoms, these have drawn apart: Y–O from 2.28 to 3.03 Å.", "atoms_as_element_x_y_z_spin": ["O 0.94 0.97 -1.36 0.77", "Ge -0.94 -0.97 1.36 0.01", "O -0.27 0.29 0.34 0.14", "O -2.04 -1.91 0.29 0.00", "O -0.04 -2.04 2.51 0.00", "O -2.08 -0.03 2.40 0.01", "Y 1.83 -1.01 -1.42 -0.01", "Y -0.93 2.11 -1.41 -0.01", "Y 1.66 1.66 0.87 -0.01", "O 2.93 0.58 -2.87 0.05", "O 0.72 3.02 -2.87 0.04", "O 3.15 0.08 0.10 0.00", "O 0.84 -2.55 -0.20 0.00", "O 0.34 3.37 0.08 0.00", "O 0.90 0.82 2.76 0.00"]}, "spin_on_all_atoms_by_element": {"HSE06": {"Ge": 0.01, "O": 1.02, "Y": -0.03}, "DD-PBE0": {"Ge": 0.01, "O": 1.02, "Y": -0.03}, "r²SCAN": {"Ge": 0.01, "O": 1.01, "Y": -0.03}, "PBEsol": {"Ge": 0.01, "O": 1.01, "Y": -0.02}}, "isotopes": {"¹⁷O": {"I": "5/2", "γ/2π_MHz/T": -5.774, "Q_barn": -0.0256, "natural_abundance_percent": 0.038, "tests_on_radicals": {"with s-like spin": {"all_electron_a_in_HSE06_MHz": -275, "VASP's_error_percent": {"HSE06": 3, "r²SCAN": 15, "PBEsol": 6}}, "with pure p spin": {"all_electron_a_in_HSE06_MHz": -58.8, "VASP's_error_percent": {"HSE06": 5, "r²SCAN": 69, "PBEsol": 19}}, "VASP's_error_in_b_in_HSE06_percent": 2}}, "⁷³Ge": {"I": "9/2", "γ/2π_MHz/T": -1.49, "Q_barn": -0.19, "natural_abundance_percent": 7.73, "tests_on_radicals": {"with s-like spin": {"all_electron_a_in_HSE06_MHz": -209, "VASP's_error_percent": {"HSE06": -3, "r²SCAN": -4, "PBEsol": 0}}, "with pure p spin": {"all_electron_a_in_HSE06_MHz": -60.2, "VASP's_error_percent": {"HSE06": -12, "r²SCAN": -18, "PBEsol": 1}}, "VASP's_error_in_b_in_HSE06_percent": -1}}, "⁸⁹Y": {"I": "1/2", "γ/2π_MHz/T": -2.095, "natural_abundance_percent": 100.0, "tests_on_radicals": {"with pure d spin": "none", "with s-like spin": {"all_electron_a_in_HSE06_MHz": -782, "VASP's_error_percent": {"HSE06": 3, "r²SCAN": 4, "PBEsol": 3}}, "VASP's_error_in_b_in_HSE06_percent": 8}}}, "about_the_shells": "No symmetry was imposed on the runs. The approximate point group has those of the crystal's operations that keep the nearby atoms within 0.07 Å (0.2 Å in a flexible network, if its bonds match), and the main spins and their couplings within 15%, in HSE06 or on a mesh if one was run. Spins and tensors are averaged over it, since the supercell and its k-point often have less symmetry than the defect. Where they split like nuclei by more than that, the group found is too low. A shell is the nuclei of one element that lie about as far from the defect's middle and whose principal values match within about 5% of the largest, by symmetry or by chance. Its values are their mean, and its place, neighbours and axis are those of one of them. Only the defect's own atoms, those with the most spin and the most strongly coupled are given, and none that lies nearly as close to the defect's image in the next cell. The values are for one frozen structure, whose spin can be gathered on fewer atoms than ESR finds. A real centre that hops or tunnels between like distortions shows their average, and one on another of the host's sites may differ.", "approximate_point_group": "C1", "shells": [{"nucleus": "¹⁷O", "count": 1, "role": "the defect's own and the one with the most spin in HSE06", "place_Å": "0.94 0.97 -1.36", "neighbours": "3 Y at 2.17 to 2.44 Å and 1 O at 2.19 Å", "spin_on_each_atom": {"HSE06": 0.768, "DD-PBE0": 0.778, "r²SCAN": 0.72, "PBEsol": 0.63}, "spin_in_its_sphere_in_HSE06": {"s": 0.011, "p": 0.646}, "isotropic_a_MHz": {"HSE06": -47.1, "DD-PBE0": -47.8, "r²SCAN": -91.0, "PBEsol": -27.0}, "core's_part_of_a_in_HSE06_MHz": 104, "axial_b_MHz": {"HSE06": -121, "DD-PBE0": -122, "r²SCAN": -114, "PBEsol": -98.0}, "principal_values_in_HSE06_MHz": [-288, 74.8, 72.0], "axis_of_b_in_HSE06": "-0.56 -0.45 0.69", "quadrupole_coupling_eQVzz/h_MHz": {"HSE06": -12.6, "DD-PBE0": -12.8, "r²SCAN": -11.6, "PBEsol": -9.57}, "η_in_HSE06": 0.15}, {"nucleus": "⁷³Ge", "count": 1, "role": "the defect's own", "place_Å": "-0.94 -0.97 1.36", "from_the_nearest_atom_with_the_most_spin_Å": 3.83, "neighbours": "4 O at 1.75 to 1.81 Å", "spin_on_each_atom": {"HSE06": 0.01, "DD-PBE0": 0.01, "r²SCAN": 0.011, "PBEsol": 0.012}, "spin_in_its_sphere_in_HSE06": {"s": 0.004, "p": 0.008, "d": 0.002}, "isotropic_a_MHz": {"HSE06": -14.8, "DD-PBE0": -14.7, "r²SCAN": -16.6, "PBEsol": -18.5}, "axial_b_MHz": {"HSE06": -1.31, "DD-PBE0": -1.29, "r²SCAN": -1.33, "PBEsol": -1.38}, "principal_values_in_HSE06_MHz": [-17.4, -13.6, -13.4], "axis_of_b_in_HSE06": "0.41 0.81 -0.42", "quadrupole_coupling_eQVzz/h_MHz": {"HSE06": 31.3, "DD-PBE0": 31.7, "r²SCAN": 28.9, "PBEsol": 27.3}, "η_in_HSE06": 0.34}, {"nucleus": "¹⁷O", "count": 1, "place_Å": "-0.27 0.29 0.34", "from_the_nearest_atom_with_the_most_spin_Å": 2.19, "neighbours": "1 Ge at 1.75 Å and 3 Y at 2.43 to 3.03 Å", "spin_on_each_atom": {"HSE06": 0.138, "DD-PBE0": 0.133, "r²SCAN": 0.153, "PBEsol": 0.185}, "spin_in_its_sphere_in_HSE06": {"s": 0.014, "p": 0.119}, "isotropic_a_MHz": {"HSE06": -111, "DD-PBE0": -111, "r²SCAN": -114, "PBEsol": -99.8}, "core's_part_of_a_in_HSE06_MHz": 18.1, "axial_b_MHz": {"HSE06": -22.5, "DD-PBE0": -21.9, "r²SCAN": -24.8, "PBEsol": -28.2}, "principal_values_in_HSE06_MHz": [-156, -88.5, -88.0], "axis_of_b_in_HSE06": "-0.55 0.08 0.83", "quadrupole_coupling_eQVzz/h_MHz": {"HSE06": -6.81, "DD-PBE0": -6.8, "r²SCAN": -6.55, "PBEsol": -6.44}, "η_in_HSE06": 0.34}, {"nucleus": "¹⁷O", "count": 1, "place_Å": "2.93 0.58 -2.87", "from_the_nearest_atom_with_the_most_spin_Å": 2.53, "neighbours": "4 Y at 2.23 to 2.42 Å and 1 O at 2.53 Å", "spin_on_each_atom": {"HSE06": 0.053, "DD-PBE0": 0.051, "r²SCAN": 0.065, "PBEsol": 0.081}, "spin_in_its_sphere_in_HSE06": {"s": 0.003, "p": 0.049}, "isotropic_a_MHz": {"HSE06": -17.6, "DD-PBE0": -17.7, "r²SCAN": -20.4, "PBEsol": -14.4}, "core's_part_of_a_in_HSE06_MHz": 7.97, "axial_b_MHz": {"HSE06": -9.65, "DD-PBE0": -9.4, "r²SCAN": -11.4, "PBEsol": -13.0}, "principal_values_in_HSE06_MHz": [-36.9, -8.05, -7.89], "axis_of_b_in_HSE06": "0.80 -0.23 -0.55", "quadrupole_coupling_eQVzz/h_MHz": {"HSE06": -1.02, "DD-PBE0": -1.04, "r²SCAN": -1.05, "PBEsol": -0.92}, "η_in_HSE06": 0.69}, {"nucleus": "¹⁷O", "count": 1, "place_Å": "0.72 3.02 -2.87", "from_the_nearest_atom_with_the_most_spin_Å": 2.56, "neighbours": "4 Y at 2.24 to 2.38 Å and 1 O at 2.56 Å", "spin_on_each_atom": {"HSE06": 0.04, "DD-PBE0": 0.038, "r²SCAN": 0.049, "PBEsol": 0.06}, "spin_in_its_sphere_in_HSE06": {"s": 0.002, "p": 0.037}, "isotropic_a_MHz": {"HSE06": -13.8, "DD-PBE0": -13.8, "r²SCAN": -15.8, "PBEsol": -11.6}, "core's_part_of_a_in_HSE06_MHz": 5.95, "axial_b_MHz": {"HSE06": -7.36, "DD-PBE0": -7.18, "r²SCAN": -8.67, "PBEsol": -9.77}, "principal_values_in_HSE06_MHz": [-28.5, -6.48, -6.32], "axis_of_b_in_HSE06": "-0.14 0.84 -0.53", "quadrupole_coupling_eQVzz/h_MHz": {"HSE06": -1.38, "DD-PBE0": -1.4, "r²SCAN": -1.43, "PBEsol": -1.33}, "η_in_HSE06": 0.31}, {"nucleus": "¹⁷O", "count": 1, "place_Å": "-2.08 -0.03 2.40", "from_the_nearest_atom_with_the_most_spin_Å": 4.92, "neighbours": "1 Ge at 1.81 Å and 3 Y at 2.33 to 2.44 Å", "spin_on_each_atom": {"HSE06": 0.014, "DD-PBE0": 0.013, "r²SCAN": 0.018, "PBEsol": 0.024}, "spin_in_its_sphere_in_HSE06": {"s": 0.001, "p": 0.012}, "isotropic_a_MHz": {"HSE06": -4.05, "DD-PBE0": -4.04, "r²SCAN": -5.87, "PBEsol": -5.02}, "core's_part_of_a_in_HSE06_MHz": 2.08, "axial_b_MHz": {"HSE06": -2.61, "DD-PBE0": -2.49, "r²SCAN": -3.3, "PBEsol": -4.12}, "principal_values_in_HSE06_MHz": [-9.28, -1.48, -1.41], "axis_of_b_in_HSE06": "-0.70 -0.08 0.71", "quadrupole_coupling_eQVzz/h_MHz": {"HSE06": -4.82, "DD-PBE0": -4.82, "r²SCAN": -4.67, "PBEsol": -4.63}, "η_in_HSE06": 0.04}, {"nucleus": "⁸⁹Y", "count": 1, "place_Å": "1.83 -1.01 -1.42", "from_the_nearest_atom_with_the_most_spin_Å": 2.17, "neighbours": "7 O at 2.17 to 3.03 Å", "spin_on_each_atom": {"HSE06": -0.01, "DD-PBE0": -0.01, "r²SCAN": -0.01, "PBEsol": -0.009}, "spin_in_its_sphere_in_HSE06": {"s": -0.001, "p": -0.004, "d": -0.012}, "isotropic_a_MHz": {"HSE06": 4.39, "DD-PBE0": 4.47, "r²SCAN": 3.68, "PBEsol": 2.86}, "axial_b_MHz": {"HSE06": -0.33, "DD-PBE0": -0.33, "r²SCAN": -0.33, "PBEsol": -0.36}, "principal_values_in_HSE06_MHz": [4.95, 4.5, 3.73], "axis_of_b_in_HSE06": "-0.61 0.72 0.34"}, {"nucleus": "⁸⁹Y", "count": 1, "place_Å": "-0.93 2.11 -1.41", "from_the_nearest_atom_with_the_most_spin_Å": 2.18, "neighbours": "7 O at 2.18 to 2.61 Å", "spin_on_each_atom": {"HSE06": -0.008, "DD-PBE0": -0.008, "r²SCAN": -0.008, "PBEsol": -0.007}, "spin_in_its_sphere_in_HSE06": {"s": -0.001, "p": -0.003, "d": -0.01}, "isotropic_a_MHz": {"HSE06": 2.89, "DD-PBE0": 2.95, "r²SCAN": 2.52, "PBEsol": 1.74}, "axial_b_MHz": {"HSE06": -0.46, "DD-PBE0": -0.46, "r²SCAN": -0.45, "PBEsol": -0.47}, "principal_values_in_HSE06_MHz": [3.57, 3.13, 1.97], "axis_of_b_in_HSE06": "0.68 -0.63 0.37"}], "agreement_between_methods": {"about": "Each is against HSE06. The overlap is 1 − Σ|s − s′|/Σ(|s| + |s′|) over all atoms, and is 1 where their spins are the same. The counts and the mean are over the shells above that have a principal value of 5 MHz or more in HSE06, and the mean is of the changes' sizes, in the principal value whose axis lies nearest to that of HSE06's largest. DD-PBE0 has nearly HSE06's share of exact exchange in this host, so their agreement is little test.", "DD-PBE0": {"overlap_of_the_atoms'_spins": 0.99, "shells_with_the_same_sign_of_a": "6 of 6", "same_strongest_shell": true, "mean_change_in_the_largest_principal_value_percent": 1}, "r²SCAN": {"overlap_of_the_atoms'_spins": 0.95, "shells_with_the_same_sign_of_a": "6 of 6", "same_strongest_shell": true, "mean_change_in_the_largest_principal_value_percent": 16}, "PBEsol": {"overlap_of_the_atoms'_spins": 0.87, "shells_with_the_same_sign_of_a": "6 of 6", "same_strongest_shell": true, "mean_change_in_the_largest_principal_value_percent": 18}}, "host_crystal": {"space_group": "Ia-3", "primitive_cell_Å": ["5.3045 5.3045 5.3045", "5.3045 -5.3045 -5.3045", "-5.3045 5.3045 -5.3045"], "supercell_matrix": [[-1, 1, 0], [0, -1, 1], [1, 2, 1]], "nearest_image_Å": 15}, "run_times": ["a rough start in PBEsol or PBEsol+U, an HSE06 relaxation, and the couplings in HSE06 and then in the three other methods, in VASP (161 atoms): 5,814 s on 32 vCPUs (Intel Xeon)."]}